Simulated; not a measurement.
{"formula": "CaYSc2", "space_group": "P4mm", "property": "plasma frequency and Fermi velocity", "method": {"name": "r²SCAN", "program": "The DFT code and BoltzTraP2 26.3.1", "known_error": "In our tests on 28 metals, its plasma frequencies missed the measured ones by 13% in the median and were mostly too high, most of all in the magnets Fe and FeSn, at 1.7 and 2.6 times the measured."}, "notes": ["BoltzTraP2 interpolated the bands from 165 irreducible k-points. The sums over the Fermi surface are at 300 K, without spin–orbit coupling. The plasma frequency is Drude's, unscreened. All electrons are taken to have one mean free path λ, which isn't calculated. Correlations that make electrons heavier are left out.", "These are the figures of the magnetic order that is given, and can change much with that order.", "The remaining notes are on the crystal's structure and ground state.", "r²SCAN can give a metal moments that are too large, or that the real one lacks, and can choose the wrong order."], "structure": {"cell": {"a": 3.605, "c": 9.607}, "sites": [["Ca", "1a", 0, 0, 0], ["Y", "1b", 0.5, 0.5, 0.305], ["Sc", "1a", 0, 0, 0.5281], ["Sc", "1b", 0.5, 0.5, 0.7247]], "relaxed_in": "r²SCAN", "starting_structure": "a calculated one from the Alexandria database"}, "values": {"plasma_frequency_eV": 1.9, "rms_fermi_velocity_1e5_m_per_s": 3.2, "resistivity_times_mean_free_path_1e-16_ohm_m2": 45.0, "lowest_plasma_frequency_eV": 1.26, "highest_plasma_frequency_eV": 2.15, "resistivity_times_mean_free_path_along_best_axis_1e-16_ohm_m2": 36.0, "resistivity_times_mean_free_path_along_worst_axis_1e-16_ohm_m2": 90.5, "spin_polarisation_of_current_percent": 4}, "ground_state": {"method": "r²SCAN", "program": "dft", "energy_above_hull_meV_per_atom": 105, "magnetic_order": "ferrimagnetic"}, "notes_on_the_results": {"notes": ["The plasma frequency is 2.15 eV in the ab plane and 1.26 along c, with a root mean square of 1.90.", "The resistivity times λ is 36.0 × 10⁻¹⁶ Ω m² in the ab plane and 90.5 along c, with a harmonic mean of 45.0.", "The mean plasma frequency is 1.32 eV for the spin of the positive moments and 1.37 eV for the spin of the negative moments, which add in squares. In these sums the two spins have 0.20 and 0.23 states per eV and atom, with root-mean-square velocities of 3.26 and 3.15 × 10⁵ m/s. With one relaxation time, the current's spin polarisation is 4%, in favour of the spin of the negative moments."]}, "run_times": {"this_property": ["r²SCAN single point with band energies, 3 runs (4 atoms, 1,620 k-points, spin-polarised): from 13 s (bands at 165 k-points) to 31 s (bands at 72 k-points) on 16 vCPUs, summing to 60 s.", "BoltzTraP2, band interpolation and Boltzmann transport, 2 runs (4 atoms, 11 bands): 4 s (165 irreducible k-points) and 5 s (72 irreducible k-points) on 4 vCPUs (AMD EPYC).", "Together these used 17 vCPU-minutes."]}}